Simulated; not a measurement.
{"formula": "ZrTi2Fe4As4", "space_group": "Pm", "property": "Bader charges", "method": {"name": "r²SCAN, with Bader's analysis of the density", "program": "our DFT code", "known_error": "In our tests on over 100 crystals, our DFT code's and VASP's mean charges of an element differed by 0.01 e in the median, and by about 0.3 e at most, in perchlorates, where our DFT code's match a calculation with all the electrons."}, "notes": ["Sites are numbered by element in the order of the structure's list, and are given only where an element's atoms differ by 0.05 e or more.", "A Bader charge is not an oxidation state: in a salt it's usually smaller, and in an alloy it also counts how the atoms share the space.", "Our own script averages the atoms' charges, and gives any maximum of the density on a bond between two like atoms of a non-metal or metalloid to those atoms.", "Electrons between the atoms, as in an electride, count as an atom's unless the density has a maximum there.", "The remaining notes are on the crystal's structure and ground state.", "r²SCAN puts the magnetic metals Cr, Fe and Co too low in energy beside many of their compounds, so one that has been made can seem unstable, most of all where that element is among its competing phases.", "r²SCAN can give a metal moments that are too large, or that the real one lacks, and can choose the wrong order."], "values": {"mean_charges_e": {"Zr": 1.52, "Ti": 1.36, "Fe": 0.16, "As": -1.22}, "charges_of_unlike_sites_e": {"Ti1": 1.33, "Ti2": 1.39, "Fe1": 0.13, "Fe2": 0.13, "Fe3": 0.22, "Fe4": 0.15, "As1": -1.26, "As2": -1.48, "As3": -1.13, "As4": -1.01}, "mean_basin_volumes_Å3": {"Zr": 13.8, "Ti": 10.7, "Fe": 12.9, "As": 21.7}}, "structure": {"cell": {"a": 6.356, "b": 3.627, "c": 7.518, "beta": 90.51}, "sites": [["Zr", "1a", 0, 0, 0], ["Ti", "1b", 0.1037, 0.5, 0.3475], ["Ti", "1b", 0.5935, 0.5, 0.497], ["Fe", "1a", 0.4148, 0, 0.2296], ["Fe", "1a", 0.9223, 0, 0.6243], ["Fe", "1b", 0.16, 0.5, 0.727], ["Fe", "1b", 0.6773, 0.5, 0.1223], ["As", "1a", 0.308, 0, 0.5488], ["As", "1a", 0.8006, 0, 0.32], ["As", "1b", 0.314, 0.5, 0.0294], ["As", "1b", 0.7636, 0.5, 0.8029]], "relaxed_in": "r²SCAN", "starting_structure": "a calculated one from the Open Quantum Materials Database"}, "ground_state": {"method": "r²SCAN", "program": "our DFT code", "energy_above_hull_meV_per_atom": 65, "magnetic_order": "antiferromagnetic"}, "run_times": {"this_property": ["Our DFT code, r²SCAN single point with Bader charges (22 atoms, 256 k-points, spin-polarised): 3.0 min on 16 vCPUs (Intel Xeon)."]}}